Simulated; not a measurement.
{"formula": "Ca3In2As4", "space_group": "Pnnm", "property": "point defect", "of": {"defect": "In on Ca's site", "site": ["Ca", "2a", 0, 0, 0]}, "method": {"name": "r²SCAN+rVV10 supercell at one k-point, searched from several starting structures in PBEsol, corrected for its size, and set against HSE06's band edges", "program": "VASP 6.6.1, with our DFT code for the band edges and the permittivity, and pydefect 0.10.1 for the correction"}, "notes": ["Charges from +1 to −1 were calculated, in a supercell of 72 atoms whose images lie 10.9 Å apart. There, at one mean-value k-point, away from Γ, VASP relaxed eleven defect structures with PBEsol, and then, with r²SCAN+rVV10, the best at each charge that the defect held. A relaxation stops, often at its first step in the second functional, once it is predicted to gain under 4 meV more in the first or 8 meV in the second, and that gain is counted. One that runs out of steps may have up to 50 meV left. The size correction (after Kumagai and Oba) uses a static permittivity of 16 to 24 by axis. Of two sites it is on the one that is lowest at a charge of +1, by 0.19 eV in PBEsol. Its other charges were started only there, and on another site its levels may differ.", "Only the nearest neighbours are listed, so longer bonds may be left out."], "caution": "Some of these results are doubtful; see the notes after them.", "values": {"host_band_gap_eV": 0.88, "stable_charges": null, "transition_levels": [{"charges": "+1/0", "above_valence_band_eV": null, "below_conduction_band_eV": null}, {"charges": "0/-1", "above_valence_band_eV": null, "below_conduction_band_eV": null}], "formation_energy_with_fermi_level_at_valence_band_top_eV": {"+1": 0.66, "0": null, "-1": 1.94}, "formation_energy_with_fermi_level_in_mid_gap_eV": null, "growth_for_these_energies": {"favours_the_defect": "most", "chemical_potentials_from_elements_at_0_K_eV": {"In": -0.39, "Ca": -2.42}, "in_equilibrium_with": ["solid CaIn₂As₂ (structure by analogy)", "solid InAs from the Materials Project"]}, "opposite_growth": {"chemical_potentials_from_elements_at_0_K_eV": {"In": -0.56, "Ca": -2.17}, "in_equilibrium_with": ["solid Ca₅In₂As₆ (structure by analogy)", "solid Ca₃InAs₃ (structure by analogy)"], "adds_to_formation_energy_eV": 0.41}, "unpaired_electrons": {"+1": 0, "0": 1, "-1": 0}}, "structure": {"cell": {"a": 6.606, "b": 16.095, "c": 4.314}, "sites": [["Ca", "2a", 0, 0, 0], ["Ca", "4g", 0.2779, 0.1954, 0], ["In", "4g", 0.14, 0.4117, 0], ["As", "4g", 0.2289, 0.827, 0], ["As", "4g", 0.2576, 0.5708, 0]], "relaxed_in": "r²SCAN+rVV10", "starting_structure": "a calculated one from the Materials Project"}, "ground_state": {"method": "r²SCAN+rVV10", "program": "our DFT code", "energy_above_hull_meV_per_atom": 0, "magnetic_order": "none"}, "notes_on_the_results": {"notes": ["Aligned by the mean electrostatic potential, HSE06's valence-band top lies 0.13 eV below r²SCAN+rVV10's, and its conduction-band bottom 0.10 eV above r²SCAN+rVV10's, whose gap is 0.65 eV with the supercell's settings. Unless it is said below, a deep level stays put while those edges move, so its depth changes by that edge's shift.", "The charges' crossing (+1/−1) lies 0.64 eV above the valence-band top.", "At a charge of +1, it has 6 As at 2.82 to 3.16 Å and 4 In at 3.56 Å, where Ca had 6 As at 2.92 to 3.17 Å and 4 In at 3.51 Å. At a charge of −1, it has 6 As at 2.95 to 3.24 Å, 2 Ca at 3.48 Å and 4 In at 3.53 Å, where Ca had 6 As at 2.92 to 3.17 Å, 4 In at 3.51 Å and 2 Ca at 3.64 Å. At a charge of 0 the defect has the localised electron. 32% of its orbital is on one In. The In's 6 bonds to As, of 2.82 to 3.16 Å, lengthen by 0.06 Å.", "The following capture's numbers are only for information, and aren't settled, since the energy of one of its two charges isn't. At a charge of 0 the defect can capture a hole from the valence-band top, which frees 0.47 eV. The atoms then move, by 2.1 amu^½ Å in mass-weighted distance, and give 0.19 eV to phonons, so the emission peaks at 0.28 eV. Of that relaxation, 0.07 eV is the correction for the cell's size, mostly for the ions' polarisation beyond it. The motion and its forces are only those within the cell. By the forces that set off that motion, the phonons' mean energy is 20 meV, and so the Huang–Rhys factor is 9.5. That makes the band 0.15 eV wide at half its height in the cold, and 0.24 eV at 300 K. The two states' parabolas cross 0.10 eV up, which is the classical barrier to capture without light. Any error in HSE06's gap passes into these energies.", "At a charge of 0 the electron is loosely trapped. In our tests such ones came out up to 1.1 eV deeper than in HSE06, so that charge's energy and levels aren't settled. That charge may be the lowest in mid-gap, so the energy there isn't settled. A separate search, for the crystal's doping limits, found this defect lower, with a formation energy at the valence-band top of 1.59 eV at a charge of −1, though perhaps on another site. So a stable charge or a level may be missing or wrong here.", "These numbers aren't settled, and are only for information. The charges that came out stable are +1, 0 and −1. With the Fermi level at the valence-band top, the formation energy came out at 1.13 eV at a charge of 0. A localised carrier's energy is from an orbital of the distorted cell without it, and moves with its band edge from r²SCAN to HSE06. Counted from the valence-band top, the runs put the level (+1/0) at 0.47 eV and the level (0/−1) at 0.81 eV. In mid-gap the formation energy came out at 1.10 eV.", "The remaining notes are on the crystal's structure and ground state.", "Learned potentials relaxed some other structures of this formula and put them higher, and DFT didn't calculate them, so one may still be lower.", "At its size, the gap in r²SCAN+rVV10 is typically 20 to 40% too narrow, by our tests, and can be under half the real one."], "on_the_method": {"known_error": "This sort of defect wasn't checked systematically, but donors' levels deeper than 0.1 eV were 0.4 eV from measured ones on average, and anion vacancies' 0.6 eV; formation energies were 0.5 eV off for Schottky and Frenkel pairs, nearly all in halides, and a like calculation of neutral oxygen vacancies was 0.8 eV off."}}, "run_times": {"this_property": ["Our DFT code, r²SCAN single point, 2 runs (18 atoms): 15 s (24 k-points) and 22 s (84 k-points) on 4 vCPUs (AMD EPYC).", "Our DFT code, r²SCAN single point with band energies (18 atoms, 48 k-points, bands at 90 k-points): 24 s on 16 vCPUs (AMD EPYC).", "Our DFT code, r²SCAN single point with band energies (18 atoms, 48 k-points, bands at 4 k-points): 20 s on 4 vCPUs (AMD EPYC).", "Our DFT code, HSE06 single point with band energies (18 atoms, 32 k-points, bands at 1 k-point): 1.9 min on 32 vCPUs (Intel Xeon).", "Our DFT code, r²SCAN single point with band energies (18 atoms, 64 k-points, bands at 4 k-points): 21 s on 4 vCPUs (AMD EPYC).", "Our DFT code, r²SCAN DFPT Γ-point phonons, permittivity and Born charges with their ground state (18 atoms, 84 k-points, further k-points of its own for the field's response): 8.8 min on 16 vCPUs (Intel Xeon).", "pydefect, finite-size charge corrections, 17 runs: 2 to 3 s each on 4 vCPUs, summing to 47 s.", "Its runs, timed or not, include those on the perfect crystal, and any on an element, but not those behind its hull of competing phases."]}}